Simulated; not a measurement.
{"formula": "LaOF", "space_group": "P4/nmm", "property": "point defect", "of": {"defect": "interstitial La"}, "method": {"name": "HSE06 supercell at one k-point, with the atoms held where r²SCAN left them after a search in PBEsol, and corrected for its size", "program": "VASP 6.6.1, with our DFT code for the band gap and the permittivities, and pydefect 0.10.1 for the correction", "known_error": "This sort of defect wasn't checked systematically, but donors' levels deeper than 0.1 eV were 0.3 eV from measured ones on average, and anion vacancies' 0.5 eV."}, "notes": ["Charges from +3 to −1 were calculated, in a supercell of 48 atoms whose images lie 10.0 Å apart. There, at one mean-value k-point, away from Γ, VASP relaxed twelve defect structures with PBEsol, and then, with r²SCAN, the best at each charge that the defect held. A relaxation stops, often at its first step in the second functional, once it is predicted to gain under 4 meV more in the first or 8 meV in the second, and that gain is counted. One that runs out of steps may have up to 50 meV left. The size correction (after Kumagai and Oba) uses a static permittivity of 11.1 to 15.7 by axis.", "Each charge's spin was chosen in PBEsol, at a k-point that splits degenerate levels, so a higher one may be the true one. Only its likeliest places were calculated, so a lower one may have been missed. Only the nearest neighbours are listed, so longer bonds may be left out.", "The remaining notes are on the crystal's structure and ground state.", "The gap in r²SCAN is typically 20 to 30% too narrow, by our tests."], "caution": "Some of these results are doubtful; see the notes after them.", "values": {"host_band_gap_eV": 6.36, "stable_charges": null, "transition_levels": [{"charges": "+3/+2", "above_valence_band_eV": 3.55, "below_conduction_band_eV": 2.81}, {"charges": "+2/+1", "above_valence_band_eV": null, "below_conduction_band_eV": null}, {"charges": "+1/0", "above_valence_band_eV": null, "below_conduction_band_eV": null}, {"charges": "0/-1", "above_valence_band_eV": null, "below_conduction_band_eV": null}]}, "structure": {"origin_choice": 2, "cell": {"a": 4.076, "c": 5.827}, "sites": [["La", "2c", 0.25, 0.25, 0.2156], ["O", "2a", 0.75, 0.25, 0], ["F", "2b", 0.75, 0.25, 0.5]], "relaxed_in": "r²SCAN", "starting_structure": "a calculated one from the Materials Project"}, "ground_state": {"method": "r²SCAN", "program": "our DFT code", "energy_above_hull_meV_per_atom": 0, "magnetic_order": "none"}, "notes_on_the_results": {"notes": ["VASP then ran HSE06 on five of the defect's structures and on the perfect cell, with the atoms held. Those are the states that were stable in r²SCAN or might become so, and the hybrid hasn't tested any other charge. The valence-band top is the perfect cell's highest level, moved by r²SCAN's step from its k-point to the true top, and the gap of 6.4 eV is HSE06's by our DFT code.", "The study in r²SCAN has these doubts. At a charge of +1 the electron settles on La, whose empty 4f levels r²SCAN puts too low, so that charge's energy and levels aren't settled. Whether a charge more negative than +1 is stable isn't known, since that turns on an energy that this method can't give. The hybrid ran only on its structures, so a level beside a charge of +1 isn't settled here either.", "As the Fermi level rises through the gap, the defect's charge seems to go from +3 to +2, then +1, then 0, then −1. (+3/+2) lies 3.55 eV above the valence-band top and 2.81 eV below the conduction-band bottom. (+2/+1) isn't settled, and came out 3.99 eV above the valence-band top and 2.37 eV below the conduction-band bottom. (+1/0) isn't settled, and came out 4.99 eV above the valence-band top and 1.37 eV below the conduction-band bottom. (0/−1) isn't settled, and came out 5.29 eV above the valence-band top and 1.07 eV below the conduction-band bottom.", "Counting from the valence-band top, the study from r²SCAN's energies, in the same gap, has (+3/+2) at 3.51 eV; (+2/+1) at 3.85 eV; (+1/0) at 4.84 eV; (0/−1) at 5.04 eV. Not all of that study's levels are settled.", "At a charge of +3, it has 4 O at 2.40 to 2.45 Å and 4 F at 2.47 Å. At a charge of +2, with one unpaired electron and 72% of the atoms' spin on two La, it has 4 O at 2.47 Å, 4 F at 2.50 Å and 1 La at 2.99 Å. At a charge of +1, with two unpaired electrons and 47% of the atoms' spin on one La, it has 4 O at 2.52 Å, 4 F at 2.53 Å and 1 La at 3.01 Å. At a charge of 0, with one unpaired electron and 69% of the atoms' spin on two La, it has 4 O at 2.51 Å, 4 F at 2.55 Å and 1 La at 2.98 Å. At a charge of −1, it has 4 O at 2.51 Å, 4 F at 2.56 Å and 1 La at 2.98 Å.", "Where La has a partly filled d or f shell, its levels are less sure, since its structures and spins are r²SCAN's, and a hybrid too can misplace such a shell. Much of the conduction-band bottom lies on La, whose 4f levels r²SCAN misplaces, so the defect's levels are less sure than usual.", "HSE06 often makes so wide a gap too narrow, by a few tenths of an eV or, in the widest, by over 2 eV, so levels may lie further from one edge or both than is given, and one just inside the true gap may be missed."]}, "run_times": {"this_property": ["Our DFT code, r²SCAN single point (6 atoms, 96 k-points): 8 s on 4 vCPUs (Intel Xeon).", "Our DFT code, HSE06 single point with band energies (6 atoms, 64 k-points, bands at 4 k-points): 23 s on 16 vCPUs (AMD EPYC).", "Our DFT code, r²SCAN single point with band energies (6 atoms, 245 k-points, bands at 4 k-points): 9 s on 4 vCPUs (Intel Xeon).", "Our DFT code, r²SCAN DFPT Γ-point phonons, permittivity and Born charges with their ground state (6 atoms, 96 k-points, further k-points of its own for the field's response): 34 s on 4 vCPUs (Intel Xeon).", "pydefect, finite-size charge corrections, 19 runs: 2 to 3 s each on 4 vCPUs, summing to 45 s.", "Its runs, timed or not, include those on the perfect crystal, and the semilocal search for the defect's structures."]}}